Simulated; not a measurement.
{"formula": "Sr2Fe(BO3)2", "space_group": "C2/m", "property": "infrared spectrum", "method": {"name": "r²SCAN+U (U = 2.5 eV on Fe), from the harmonic vibrations at Γ and the Born charges, with those charges from Berry phases, and with the electronic permittivity in HSE06", "program": "dft", "known_error": "In our tests of r²SCAN on 200 measured infrared and Raman lines of 41 crystals, half of the frequencies were within 1.6% and nine in ten within 7%, soft ones worst, but no intensity was compared with a measurement; none of those tests was on a magnet."}, "notes": ["In our tests HSE06's electronic permittivity was 5% below the measured one in MnO, and 7 to 25% below PBEsol+U's in four oxides.", "By symmetry, the optical modes are 9Ag + 6Bg, seen in Raman spectra alone; and 6Au + 9Bu, seen in infrared spectra alone.", "Only a few kinds of bond are examined in naming a mode's motion, so it may also stretch others.", "The magnetic order has less symmetry than the atoms, and the modes are averaged over its domains, so any splitting that it causes is left out.", "The lines are at their harmonic, transverse frequencies, and a negative one is imaginary. Stability away from Γ wasn't calculated. Intensities are areas, averaged over directions and for a mole of the formula as it's written. A relative one has the largest as 100, and is null where symmetry forbids the line. Brackets give the direction of the field that is absorbed. Only the main shares of the kinetic energy are given.", "The remaining notes are on the crystal's structure and ground state.", "In our tests on oxides, the gap in r²SCAN with a U missed measured ones by 0.5 eV on average, and was about as often too wide as too narrow.", "r²SCAN+U can choose the wrong magnetic order, or give one to a crystal that really has none."], "caution": "Some of these results are doubtful; see the notes after them.", "values": {"infrared_active_lines": 15, "strongest_line_cm-1": null, "as_calculated_for_the_unstable_structure": {"strongest_line_cm-1": 1202, "its_intensity_km_per_mol": 2595, "total_intensity_km_per_mol": 7928, "highest_polar_longitudinal_frequency_cm-1": 1394, "lines": [{"frequency_cm-1": -271, "symmetry": "Bg", "relative_intensity": null, "raman_active": true, "kinetic_energy": "O 99%", "motion": "turns BO₃ groups"}, {"frequency_cm-1": 112, "symmetry": "Bg", "relative_intensity": null, "raman_active": true, "kinetic_energy": "Sr 67%, O 29%"}, {"frequency_cm-1": 126, "symmetry": "Ag", "relative_intensity": null, "raman_active": true, "kinetic_energy": "Sr 75%, O 21%"}, {"frequency_cm-1": 148, "symmetry": "Ag", "relative_intensity": null, "raman_active": true, "kinetic_energy": "Sr 89%"}, {"frequency_cm-1": 155, "symmetry": "Au (∥ b)", "relative_intensity": 4, "raman_active": false, "kinetic_energy": "Sr 45%, Fe 36%, O 16%"}, {"frequency_cm-1": 160, "symmetry": "Bu (⊥ b)", "relative_intensity": 10, "raman_active": false, "kinetic_energy": "Sr 43%, Fe 27%, O 26%"}, {"frequency_cm-1": 170, "symmetry": "Bg", "relative_intensity": null, "raman_active": true, "kinetic_energy": "O 62%, Sr 33%"}, {"frequency_cm-1": 179, "symmetry": "Bu (⊥ b)", "relative_intensity": 3, "raman_active": false, "kinetic_energy": "Fe 56%, Sr 35%"}, {"frequency_cm-1": 193, "symmetry": "Au (∥ b)", "relative_intensity": 5, "raman_active": false, "kinetic_energy": "O 82%, Fe 17%", "motion": "turns BO₃ groups"}, {"frequency_cm-1": 208, "symmetry": "Bg", "relative_intensity": null, "raman_active": true, "kinetic_energy": "O 96%", "motion": "turns BO₃ groups"}, {"frequency_cm-1": 213, "symmetry": "Ag", "relative_intensity": null, "raman_active": true, "kinetic_energy": "O 59%, Sr 34%"}, {"frequency_cm-1": 215, "symmetry": "Bu (⊥ b)", "relative_intensity": 25, "raman_active": false, "kinetic_energy": "O 58%, Sr 20%", "motion": "shifts BO₃ groups"}, {"frequency_cm-1": 237, "symmetry": "Au (∥ b)", "relative_intensity": 19, "raman_active": false, "kinetic_energy": "O 72%, Fe 19%"}, {"frequency_cm-1": 249, "symmetry": "Bu (⊥ b)", "relative_intensity": 7, "raman_active": false, "kinetic_energy": "O 69%, Fe 27%", "motion": "turns BO₃ groups"}, {"frequency_cm-1": 258, "symmetry": "Ag", "relative_intensity": null, "raman_active": true, "kinetic_energy": "O 90%"}, {"frequency_cm-1": 311, "symmetry": "Bu (⊥ b)", "relative_intensity": 12, "raman_active": false, "kinetic_energy": "O 52%, Fe 44%", "motion": "stretches Fe–O"}, {"frequency_cm-1": 338, "symmetry": "Au (∥ b)", "relative_intensity": 8, "raman_active": false, "kinetic_energy": "O 89%", "motion": "turns BO₃ groups"}, {"frequency_cm-1": 347, "symmetry": "Ag", "relative_intensity": null, "raman_active": true, "kinetic_energy": "O 83%, B 17%", "motion": "shifts BO₃ groups"}, {"frequency_cm-1": 566, "symmetry": "Bg", "relative_intensity": null, "raman_active": true, "kinetic_energy": "O 91%", "motion": "bends BO₃ groups"}, {"frequency_cm-1": 567, "symmetry": "Au (∥ b)", "relative_intensity": 0, "raman_active": false, "kinetic_energy": "O 90%", "motion": "bends BO₃ groups"}, {"frequency_cm-1": 593, "symmetry": "Ag", "relative_intensity": null, "raman_active": true, "kinetic_energy": "O 92%", "motion": "bends BO₃ groups"}, {"frequency_cm-1": 609, "symmetry": "Bu (⊥ b)", "relative_intensity": 1, "raman_active": false, "kinetic_energy": "O 90%", "motion": "bends BO₃ groups"}, {"frequency_cm-1": 731, "symmetry": "Bu (⊥ b)", "relative_intensity": 13, "raman_active": false, "kinetic_energy": "B 81%, O 18%", "motion": "bends BO₃ groups"}, {"frequency_cm-1": 782, "symmetry": "Ag", "relative_intensity": null, "raman_active": true, "kinetic_energy": "B 79%, O 21%", "motion": "bends BO₃ groups"}, {"frequency_cm-1": 935, "symmetry": "Bu (⊥ b)", "relative_intensity": 0, "raman_active": false, "kinetic_energy": "O 100%", "motion": "stretches B–O symmetrically"}, {"frequency_cm-1": 943, "symmetry": "Ag", "relative_intensity": null, "raman_active": true, "kinetic_energy": "O 100%", "motion": "stretches B–O symmetrically"}, {"frequency_cm-1": 1117, "symmetry": "Bg", "relative_intensity": null, "raman_active": true, "kinetic_energy": "B 77%, O 23%", "motion": "stretches B–O antisymmetrically"}, {"frequency_cm-1": 1202, "symmetry": "Au (∥ b)", "relative_intensity": 100, "raman_active": false, "kinetic_energy": "B 77%, O 23%", "motion": "stretches B–O antisymmetrically"}, {"frequency_cm-1": 1263, "symmetry": "Ag", "relative_intensity": null, "raman_active": true, "kinetic_energy": "B 75%, O 25%", "motion": "stretches B–O antisymmetrically"}, {"frequency_cm-1": 1269, "symmetry": "Bu (⊥ b)", "relative_intensity": 98, "raman_active": false, "kinetic_energy": "B 75%, O 25%", "motion": "stretches B–O antisymmetrically"}]}}, "structure": {"cell": {"a": 9.216, "b": 5.114, "c": 6.188, "beta": 118.74}, "sites": [["Sr", "4i", 0.2085, 0, 0.69], ["Fe", "2a", 0, 0, 0], ["B", "4i", 0.4449, 0, 0.2406], ["O", "4i", 0.2786, 0, 0.161], ["O", "8j", 0.0319, 0.2678, 0.2785]], "relaxed_in": "r²SCAN+U (U = 2.5 eV on Fe)", "starting_structure": "a calculated one from the Alexandria database"}, "ground_state": {"method": "r²SCAN+U", "program": "dft", "energy_above_hull_meV_per_atom": 0, "magnetic_order": "antiferromagnetic"}, "notes_on_the_results": {"notes": ["The second strongest line, at 1269 cm⁻¹, is 98% as strong as the strongest, so a small error could make them change places. No line or strength counts as a value, since the structure is unstable.", "The Born charges, as means over directions and each element's atoms, are 2.53 for Sr, 2.30 for Fe, 2.06 for B and −1.91 for O. A line's dipole needn't follow from the mean Born charges, since their principal values run from 0.60 to 2.81 for B and from −2.73 to −1.27 for O.", "An imaginary frequency means that in r²SCAN+U the crystal would distort along that vibration. Moving the atoms along the vibration at 271i cm⁻¹ would lower the space group to P-1.", "The remaining notes are on the crystal's structure and ground state.", "The lowest calculated mixture of competing phases rests on the fitted energy of Fe, with which that metal's compounds are usually off by 0.1 eV for each of its atoms, and seldom by over 0.3. Alloys and other metal-rich compounds of Fe are left out in r²SCAN+U, and one of them might lower the mixture."]}, "run_times": {"this_property": ["r²SCAN+U finite-difference Γ-point phonons with their ground state (22 atoms, 48 k-points, spin-polarised): 44 min on 16 vCPUs (AMD EPYC).", "r²SCAN+U single point with Berry-phase polarisation, 34 runs (22 atoms, 60 k-points, spin-polarised): 11 to 67 s each on 16 vCPUs, summing to 23 min.", "HSE06 single point (22 atoms, 12 k-points, spin-polarised): 5.8 min on 16 vCPUs (Intel Xeon).", "HSE06 DFPT permittivity and Born charges with their ground state (22 atoms, 12 k-points, spin-polarised): 7.8 min on 16 vCPUs (AMD EPYC).", "Together these used 21 vCPU-hours."]}}